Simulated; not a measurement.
{"formula": "LaY5Mg4", "space_group": "P4/mmm", "property": "a calculation that gave no result", "of": {"calculation": "magnetocrystalline anisotropy", "settings": {"functional": "r2SCAN", "self-consistent": false}}, "method": {"name": "magnetocrystalline anisotropy, for the crystal as relaxed in r²SCAN", "program": "dft"}, "caution": "The crystal's structure or ground state is in some doubt; see the notes after the results.", "structure": {"cell": {"a": 3.785, "c": 20.504}, "sites": [["La", "1a", 0, 0, 0], ["Y", "1d", 0.5, 0.5, 0.5], ["Y", "2h", 0.5, 0.5, 0.1229], ["Y", "2h", 0.5, 0.5, 0.3109], ["Mg", "2g", 0, 0, 0.2171], ["Mg", "2g", 0, 0, 0.4051]], "relaxed_in": "r²SCAN", "starting_structure": "a calculated one from the Alexandria database"}, "ground_state": {"method": "r²SCAN", "program": "dft", "energy_above_hull_meV_per_atom": 18, "magnetic_order": "ferrimagnetic", "kind_of_order_is_decided_in_this_method": false}, "notes_on_the_results": {"notes": ["The anisotropy is not settled, since the spins' response to spin–orbit coupling could not be solved.", "The remaining notes are on the crystal's structure and ground state.", "The magnetic order is undecided, since the lowest states are too close to rank with confidence. DFT often gives a metal weak moments that the real one lacks, so this one's may not be real."]}, "run_times": {"this_calculation": ["r²SCAN single point with force-theorem magnetic anisotropy, stopped by an error (10 atoms, 162 k-points, spin-polarised): 1.7 min on 16 vCPUs (AMD EPYC)."]}}